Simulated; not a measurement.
{"formula": "BiSe2", "space_group": "P1", "property": "band gap", "method": {"name": "HSE06, without phonons or spin–orbit coupling, but for the values that name the coupling", "program": "dft", "known_error": "In our tests on 56 compounds of Tl, Pb or Bi, HSE06 without spin–orbit coupling missed the measured gap by 0.5 eV on average, and was usually too wide."}, "notes": ["HSE06's band edges were sought on its k-mesh, at points where the ground state's bands lie at or near their edges, and where its own levels pointed to a narrower gap. So a place that symmetry doesn't fix is usually taken from those bands, and is only rough.", "The change that spin–orbit coupling makes to the gap is from HSE06 made self-consistent with it.", "The gap with the coupling is the one to compare with measurement.", "In our tests on 16 gaps under 4 eV, HSE06 with the coupling was 0.2 eV narrower than measured on average, and it can be 1 eV narrower in an ionic crystal.", "Coordinates of k are in the reciprocal axes of the conventional cell."], "caution": "The crystal's structure or ground state is in some doubt; see the notes after the results.", "structure": {"cell": {"a": 4.104, "b": 5.724, "c": 8.148, "alpha": 107.3, "beta": 90.48, "gamma": 89.92}, "sites": [["Bi", "1a", 0, 0, 0], ["Bi", "1a", 0.0078, 0.274, 0.5758], ["Se", "1a", 0.0612, 0.4965, 0.9145], ["Se", "1a", 0.5008, 0.9578, 0.6961], ["Se", "1a", 0.5038, 0.0323, 0.2367], ["Se", "1a", 0.5047, 0.5655, 0.4781]], "relaxed_in": "r²SCAN+rVV10", "starting_structure": "a calculated one from the Alexandria database"}, "values": {"band_gap_eV": 1.33, "gap_type": "indirect", "valence_top_at": "near k = (0.27, 0.46, 0)", "conduction_bottom_at": "near k = (0, 0.25, 0.13)", "least_direct_gap_eV": 1.61, "least_direct_gap_at": "near k = (0, 0.22, 0.18)", "band_gap_with_spin_orbit_eV": 0.68, "least_direct_gap_with_spin_orbit_eV": 0.96}, "ground_state": {"method": "r²SCAN+rVV10", "program": "dft", "energy_above_hull_meV_per_atom": 104, "band_gap_eV": 1.07, "band_gap_with_spin_orbit_eV": 0.48, "magnetic_order": "none"}, "notes_on_the_results": {"notes": ["The remaining notes are on the crystal's structure and ground state.", "Another structure of this formula, one from the Materials Project in space group C2/m, lies 88 meV per atom below the crystal."]}, "run_times": {"this_property": ["HSE06 single point with band energies, 2 runs (6 atoms): 13 s (24 k-points, bands at 5 k-points) and 29 s (96 k-points, bands at 12 k-points) on 16 vCPUs (AMD EPYC).", "HSE06+SOC single point with band energies (6 atoms, 24 k-points, bands at 5 k-points): 93 s on 16 vCPUs (AMD EPYC).", "Together these used 36 vCPU-minutes."]}}